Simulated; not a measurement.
{"film": "amorphous InGaZnO₄", "guest": "Zr", "method": "Plane-wave PAW DFT in our DFT code, at Γ, in fixed periodic cells with one added atom of the guest. Many starts were proposed by a learned potential, and r²SCAN found every structure here, with a cutoff of 330 eV, coarse grids and a held total spin. Energies are single points at those structures, with a free spin and the program's search for lower electronic states, in r²SCAN, r²SCAN+rVV10 and PBEsol at 570 eV, and in HSE06 and DD-PBE0 at 510 eV. (The cutoffs are smooth, and the program's warnings quote their upper ends, 10% higher.) Another method may prefer another site, spin or path than r²SCAN's. DD-PBE0 is PBE0 with 1/ε∞ of exact exchange, here 0.25. A full shell with a wide gap was tested for a magnetic state only in r²SCAN. There is no spin–orbit coupling, and no thermal or zero-point term. A cell's highest filled and lowest empty Kohn–Sham levels are given where they lie at the guest, shifted for its images, which can put them outside the gap.", "cells": "The film is modelled by 6 periodic cells, with no surface, which were chosen from 8 for a low energy and a wide gap. First the learned potential PET-MAD-S 1.6 quenched them from the melt at a median rate of about 60 K/ps, with springs to keep hot anions from pairing. r²SCAN, in an earlier build of our DFT code, then aged each by keeping whichever of over 100 local disturbances lowered it, and r²SCAN+rVV10 relaxed it to zero stress. This record uses 3 of them.", "check_against_measurements": "We found no measured energy of solution or charge level to check these against. Ten ions' bonds in silica, two silicate glasses and As₂Se₃ were a mean of 3.7% from those in X-ray absorption, and mostly too long, which missed our mark of 3%. The measured ions have compensating charges nearby, which these lack, and six are in a glass of another composition.", "known_errors": "Cells scatter by a median 0.14 eV, and in 10 trials another seed's first search moved the stablest energy by a mean of 0.15 eV (each about 6% of a typical one), and at worst by 0.65 eV. In cells four times as large, 9 energies at charge +1 moved by a mean of 0.02 eV (about 1%), 16 at +2 by 0.10 eV (2%), and 10 at higher charges by 0.25 eV (5%), and at worst by 0.53 eV. About a tenth of charged sites have a potential that is centred away from the guest, and can be further off. VASP's r²SCAN, at the same structures, differed from 21 energies of solution by a mean of 0.04 eV (1.5%). A search twice as hard found a site over 0.1 eV lower for 16 of 81 charges, and ended that much higher for 3. Real films have rarer and deeper sites, and other defects, than a few small cells do, and their density may differ.", "film_alone": {"atoms_in_a_cell": {"Ga": 15, "In": 15, "O": 60, "Zn": 15}, "density_g_per_cm3": 6.12, "r²SCAN_permittivity_at_Γ_as_a_median_of_three_cells": {"static": 12.6, "optical": 3.97}, "gap_at_Γ_eV": {"r²SCAN": 1.51, "r²SCAN+rVV10": 1.47, "PBEsol": 0.96, "HSE06": 2.66, "DD-PBE0": 3.38}}, "definitions": "An energy of solution is that of moving one atom from its own crystal (hcp Zr, relaxed in each semilocal method on a dense mesh), or from the vacuum, to the lowest site found in a cell. Any electrons go to or from the middle of that method's gap. A real contact sets another Fermi level, and each eV higher adds the charge × 1 eV, so a negative energy needn't mean that the metal dissolves. A charge is the whole cell's, and needn't be the guest's oxidation state. Its images are corrected by Kumagai and Oba's scheme. Charges from 0 to +4 were tried. A learned potential relaxed over 100 starts in a cell, in its voids and its bonds, and at each charge r²SCAN relaxed the lowest few and some others. In cell 1 r²SCAN also started from low sites found there for Cr, Sn and Mn. In cell 2 r²SCAN also started from low sites found there for Pt, Hf and Ti. In cell 3 r²SCAN also started from low sites found there for Ru, Pt and Hf. The guest replaces no atom, so a slow reaction with the film could end lower. A charge has values only if r²SCAN leaves no loose electron, hole or spin in the film in at least half of the cells, though the film's own bonds may take up or give a pair of electrons. A level under 0 or over the gap lies in a band. Two of the film's atoms count as bonded up to 0.33 Å over their covalent radii's sum, unless both are Si, Ge, B or P and they share two or more N, O or C neighbours. A bond is listed as broken or made only if their distance also changes by over 0.5 Å, and a metal's contacts with metals, Si or Ge aren't listed.", "stablest_charge_at_mid-gap": {"r²SCAN": "+4", "r²SCAN+rVV10": "+4", "PBEsol": "+4", "HSE06": "+4", "DD-PBE0": "+4"}, "its_mean_energy_of_solution_eV": {"from_its_crystal": {"r²SCAN": -8.92, "r²SCAN+rVV10": -9.19, "PBEsol": -8.85}, "from_the_free_atom": {"r²SCAN": -14.59, "r²SCAN+rVV10": -15.15, "PBEsol": -15.64, "HSE06": -15.68, "DD-PBE0": -15.82}}, "references'_moments_μB": {"the_free_atom": 4.0}, "methods_agree_on": {"the_sign_from_its_crystal": true, "the_sign_from_the_free_atom": true}, "by_charge": {"+4": {"mean_from_its_crystal_eV": {"r²SCAN": -8.92, "r²SCAN+rVV10": -9.19, "PBEsol": -8.85}, "mean_from_the_free_atom_eV": {"r²SCAN": -14.59, "r²SCAN+rVV10": -15.15, "PBEsol": -15.64, "HSE06": -15.68, "DD-PBE0": -15.82}, "r²SCAN_lowest_sites": {"cell 1": {"from_its_crystal_eV": -8.76, "charge_correction_in_that_eV": 1.57, "film's_bonds_changed": {"broken": {"Ga–O": 5, "In–O": 5, "Zn–O": 19}, "made": {"Ga–O": 5, "In–O": 6, "Zn–O": 16}}, "neighbours_Å": "O 2.04, O 2.07, O 2.08, O 2.09, O 2.20, O 2.38", "guest's_Bader_charge_e": 2.7, "cell's_moment_μB": 0, "atoms_within_3.6_Å_of_the_guest_xyz": "O -1.22 -1.57 0.49; O 0.74 -1.28 -1.45; O 0.92 0.20 1.85; O -1.29 1.46 0.76; O -1.41 0.23 -1.67; O 1.77 1.36 -0.82; Zn 2.90 -0.04 1.37; Ga -0.55 -1.12 -2.99; O 2.84 -1.63 0.35; In -0.21 2.15 2.49; In -2.99 -1.09 -0.90; Zn 0.69 3.20 -0.66; In -0.38 -3.33 -0.61; Ga 0.53 -0.89 3.32; Ga -1.95 1.81 -2.42; Ga 2.46 -2.26 -1.33"}, "cell 2": {"from_its_crystal_eV": -9.53, "charge_correction_in_that_eV": 1.65, "film's_bonds_changed": {"broken": {"Ga–O": 3, "In–O": 6, "Zn–O": 5}, "made": {"Ga–O": 1, "In–O": 9, "Zn–O": 8}}, "neighbours_Å": "O 1.99, O 2.02, O 2.19, O 2.25, O 2.36, O 2.49, O 2.68", "guest's_Bader_charge_e": 2.69, "cell's_moment_μB": 0, "atoms_within_3.6_Å_of_the_guest_xyz": "O 1.35 1.41 0.41; O -1.38 0.85 1.22; O -1.50 -0.32 -1.57; O 1.83 -1.00 0.85; O -0.92 -2.07 0.69; O 0.79 1.08 -2.10; O 1.26 -1.65 -1.70; Ga 1.89 2.39 -1.23; O -1.11 3.16 -0.35; Zn 3.27 0.48 0.72; Zn 1.48 -1.62 2.61; In -2.23 -2.45 -0.90; O -0.18 -0.90 3.33; In 2.49 -0.16 -2.48; Ga -3.24 0.35 -1.39; Zn -1.80 -1.85 2.50"}, "cell 3": {"from_its_crystal_eV": -8.47, "charge_correction_in_that_eV": 2.16, "film's_bonds_changed": {"broken": {"Ga–O": 4, "Zn–O": 8}, "made": {"Ga–O": 2, "Zn–O": 5}}, "neighbours_Å": "O 2.04, O 2.04, O 2.06, O 2.15, O 2.20, O 2.22", "guest's_Bader_charge_e": 2.69, "cell's_moment_μB": 0, "atoms_within_3.6_Å_of_the_guest_xyz": "O -1.11 -1.05 1.34; O 1.71 0.39 1.05; O -1.13 1.71 0.20; O 1.07 0.61 -1.76; O -1.37 -0.54 -1.63; O 0.86 -1.96 -0.61; In 0.62 -1.34 -2.66; Zn 0.43 -1.93 2.31; Ga -0.02 3.23 0.15; In 3.02 1.34 -0.44; Zn -1.66 0.94 -2.94; O 1.77 3.00 0.41; O 0.03 1.82 3.04; Zn 2.86 -2.09 -0.17; Ga -2.98 1.99 -0.18"}}}}, "charges_with_no_value": {"0": "In r²SCAN an electron lies in the film, away from the guest, in most or all of the cells.", "+1": "In r²SCAN an electron lies in the film, away from the guest, in most or all of the cells.", "+2": "In r²SCAN an electron lies in the film, away from the guest, in most or all of the cells.", "+3": "In r²SCAN an electron lies in the film, away from the guest, in most or all of the cells."}, "notes_on_the_results": {"doubts": ["The search found the cell lower at mid-gap at charge +3, which has no value."]}, "run_times": ["the guest's starting places, by geometry alone, 3 runs: 4 to 7 s each on 4 vCPUs (AMD EPYC 9755).", "relaxations with a learned potential, and not DFT, 30 runs (106 atoms): 3 to 23 s each on one shared H100.", "relaxations at each charge, in r²SCAN at the searches' cutoff, in our DFT code, 3 runs (106 atoms): 62 to 92 s each on one H100.", "relaxations at each charge, in r²SCAN at the searches' cutoff, in our DFT code, 6 runs (106 atoms): 1 to 409 s each on 4 vCPUs (AMD EPYC 9755).", "relaxations of the film with the guest taken out, in r²SCAN at the searches' cutoff, in our DFT code, 5 runs (105 atoms): 106 to 454 s each on 4 vCPUs (AMD EPYC 9755).", "single points in r²SCAN, with the search for lower states, in our DFT code, 5 runs (105 atoms): 46 to 165 s each on 8 vCPUs (AMD EPYC 9755).", "single points in r²SCAN, then r²SCAN+rVV10, then PBEsol, with the search for lower states, in our DFT code, 6 runs (105 to 106 atoms): 70 to 323 s each on 8 vCPUs (AMD EPYC, AMD EPYC 9755, Intel Xeon).", "single points in HSE06, then DD-PBE0, with the search for lower states, in our DFT code, 3 runs (105 atoms): 19 to 26 s each on one H200.", "single points in HSE06, then DD-PBE0, with the search for lower states, in our DFT code, 3 runs (106 atoms): 22 to 29 s each on one H100.", "the free atom in r²SCAN, in our DFT code (1 atoms): 1,480 s on 8 vCPUs (AMD EPYC 9755).", "the free atom in r²SCAN+rVV10, in our DFT code (1 atoms): 1,393 s on 8 vCPUs (AMD EPYC 9755).", "the free atom in PBEsol, in our DFT code (1 atoms): 1,204 s on 8 vCPUs (AMD EPYC 9755).", "the free atom in HSE06, in our DFT code (1 atoms): 2,988 s on 8 vCPUs (AMD EPYC 9755).", "the free atom in DD-PBE0, in our DFT code (1 atoms): 1,407 s on 8 vCPUs (AMD EPYC 9755).", "the guest's own crystal, relaxed in r²SCAN, in our DFT code (2 atoms): 22 s on 8 vCPUs (AMD EPYC 9755).", "the guest's own crystal, relaxed in r²SCAN+rVV10, in our DFT code (2 atoms): 23 s on 8 vCPUs (AMD EPYC 9755).", "the guest's own crystal, relaxed in PBEsol, in our DFT code (2 atoms): 19 s on 8 vCPUs (AMD EPYC 9755)."]}